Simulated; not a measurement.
{"formula": "Tl2UF6", "space_group": "Immm", "property": "magnetic ordering temperature, exchange couplings and magnons", "method": {"name": "r²SCAN+U (U = 1 eV on uranium) fit to collinear orders' energies, with a classical Monte Carlo", "program": "The DFT code and UppASD 6.0.2", "known_error": "Our tests had too few crystals with such spins to give its error."}, "notes": ["These values belong to the calculated collinear order, which may well not be the real one, and another order would have others.", "The couplings are from the energies of collinear orders, with the relaxed crystal held. 16 runs were made, in cells of up to 36 atoms. The k-meshes have 15 to 36 points.", "The Curie–Weiss temperature is much rougher than an ordering temperature, and can have the wrong sign where couplings compete.", "With the same couplings, quantum spins S would have mean-field and Curie–Weiss temperatures (S + 1)/S times as large as these classical ones.", "With a U the couplings and magnons may still be too strong. Classical spins order too low, which can hide that in the temperature.", "The remaining notes are on the crystal's structure and ground state.", "The ground state's moments on uranium are the spins alone, without the orbital moments that spin–orbit coupling brings. The real moments on uranium, and their order, may be quite different, or they may vanish.", "In our tests on UO₂, CeO₂ and CeF₃, the gap in r²SCAN+U was about 1 to 3 eV too narrow (against the measured gaps in Chen and Kaltsoyannis, J. Phys. Chem. C 126, 11426, 2022; Lukens et al., Chemical Science, 2023; and Itoh et al., Journal of Luminescence, 2009).", "With spin–orbit coupling a gap in r²SCAN+U is usually too narrow, so it needn't be nearer the real one than the gap without.", "r²SCAN+U can choose the wrong magnetic order, or give one to a crystal that really has none."], "caution": "Some of these results are doubtful; see the notes after them.", "structure": {"cell": {"a": 4.147, "b": 6.436, "c": 12.829}, "sites": [["Tl", "4i", 0, 0, 0.3336], ["U", "2a", 0, 0, 0], ["F", "4h", 0, 0.309, 0.5], ["F", "8l", 0, 0.2164, 0.1341]], "relaxed_in": "r²SCAN+U (U = 1 eV on uranium)", "starting_structure": "a calculated one, made by putting other elements into a structure from the Materials Project or the Crystallography Open Database and relaxing it with the learned potential PET-OMat"}, "values": {"curie_temperature_K": null}, "ground_state": {"method": "r²SCAN+U", "program": "dft", "energy_above_hull_meV_per_atom": 6, "magnetic_order": "ferromagnetic", "kind_of_order_is_decided_in_this_method": false}, "notes_on_the_results": {"notes": ["Because of the f moments of U, none of the figures below is given as a value.", "They are fitted to E = −Σ J e·e over pairs of unit vectors, so a positive J favours parallel spins. There are 5 couplings, out to 8.3 Å, which take in those of longer bonds. The fit misses the energies by 0.00 meV per spin, where those energies span 0.04 meV per spin. The spins are U 2.0 μB, by the orders' net moments. Spin–orbit coupling is left out, and the functional describes the f moments of U badly, so what follows may be far from the truth.", "The chief couplings in meV, each with the first atom's number of such neighbours: U–U +0.01 (2 at 4.15 Å), 0.00 (2 at 6.44 Å), 0.00 (8 at 7.47 Å), 0.00 (4 at 7.66 Å), 0.00 (2 at 8.29 Å).", "All of one atom's couplings add up to: U +0.05 meV.", "In the model this order is stable against every small turn, so no spiral, canting or other order lies lower.", "In a classical Monte Carlo (UppASD) it orders at 0.15 K, against 0.19 K in mean field. The Curie–Weiss temperature is +0.19 K for these classical spins.", "Magnons, by UppASD's linear spin-wave theory without anisotropy: their band is 0.09 meV wide, and the stiffness D of ħω = Dq² is 0.33 meV Å², the geometric mean of three principal values that run from 0.28 to 0.37. That is an exchange stiffness A of 0.00 pJ/m.", "The remaining notes are on the crystal's structure and ground state.", "The magnetic order is undecided, since the lowest states are too close to rank with confidence."]}, "run_times": {"this_property": ["r²SCAN+U single point, 8 runs (18 atoms, spin-polarised): from 42 s (24 k-points) to 1.7 min (36 k-points) on 4 vCPUs (Intel Xeon), summing to 8.7 min.", "r²SCAN+U single point, 8 runs (36 atoms, spin-polarised): from 17 s to 90 s (both of those: 18 k-points) on 16 vCPUs, summing to 6.2 min.", "UppASD, classical Heisenberg Monte Carlo temperature scan with the model's ground state and spin waves (1 spin and 9 couplings per cell, supercells of some thousands of spins): 20 s on 16 vCPUs (AMD EPYC).", "Together these used 2.3 vCPU-hours."]}}